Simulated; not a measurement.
{"formula": "CuMgP2O7", "space_group": "P-1", "property": "dielectric response", "method": {"name": "r²SCAN finite displacements for the vibrations and the Born charges, by forces and Berry phases, and HSE06 perturbation theory for the electronic permittivity, at 0 K, in its magnetic order", "program": "dft", "known_error": "In our tests of this method on magnetic insulators in which HSE06 gave a value, most of them with a U, the electronic permittivity was typically 5% from the measured one (12 crystals, whose mean errors reached 10%), and the static one typically 7% (15, many measured at room temperature, whose mean errors reached 21%)."}, "notes": ["Perturbation theory here doesn't take r²SCAN with spin, so the electronic permittivity is HSE06's, on the same structure.", "The indices and the reflectance, at normal incidence, hold well below the gap and above the vibrations, and the polarisability is by Clausius and Mossotti's relation. A single permittivity is a mean over directions, and the single index and the reflectance follow from the mean electronic permittivity. The principal indices are listed lowest first, and the birefringence is their spread.", "Tensors have x along a and y in the plane of a and b, and a Born tensor is that of the atom at its site's listed position, with a row for each direction of the field. An element's sites are numbered in the structure's order.", "The listed frequencies are harmonic, at Γ and transverse, with each degenerate set given once. Stability away from Γ wasn't calculated.", "The remaining notes are on the crystal's structure and ground state.", "r²SCAN can choose the wrong magnetic order, or give one to a crystal that really has none."], "caution": "The crystal's structure or ground state is in some doubt; see the notes after the results.", "structure": {"cell": {"a": 5.335, "b": 6.338, "c": 7.427, "alpha": 81.4, "beta": 88.22, "gamma": 71.82}, "sites": [["Cu", "2i", 0.2262, 0.3403, 0.3194], ["Mg", "2i", 0.1686, 0.8422, 0.8544], ["P", "2i", 0.2703, 0.3026, 0.8781], ["P", "2i", 0.3228, 0.8099, 0.4107], ["O", "2i", 0.1009, 0.1513, 0.9283], ["O", "2i", 0.1024, 0.5485, 0.8217], ["O", "2i", 0.1484, 0.0458, 0.3309], ["O", "2i", 0.2023, 0.6298, 0.3903], ["O", "2i", 0.4046, 0.2282, 0.6928], ["O", "2i", 0.4074, 0.8045, 0.608], ["O", "2i", 0.4751, 0.2805, 0.0197]], "relaxed_in": "r²SCAN", "starting_structure": "a calculated one from the Materials Project"}, "values": {"static_permittivity": 7.39, "electronic_permittivity": 2.87, "ionic_permittivity": 4.52, "refractive_index": 1.69, "principal_refractive_indices": [1.642, 1.714, 1.725], "birefringence": 0.084, "reflectance_below_the_gap": 0.066, "electronic_polarisability_Å3_per_formula_unit": 10.8, "static_permittivity_tensor": [[6.64, 0.07, -1.38], [0.07, 6.49, -0.47], [-1.38, -0.47, 9.05]], "electronic_permittivity_tensor": [[2.87, 0, 0.11], [0, 2.97, -0.03], [0.11, -0.03, 2.77]], "born_charges_e": [{"site": "Cu", "mean": 2.14, "tensor": [[2.15, 0.09, 0.4], [0.12, 2.44, -0.04], [0.4, -0.1, 1.84]]}, {"site": "Mg", "mean": 2.3, "tensor": [[2.49, 0.07, 0.04], [0, 2.18, 0.08], [0.07, 0.06, 2.24]]}, {"site": "P1", "mean": 3.69, "tensor": [[3.45, -0.79, -0.29], [0, 3.71, 0.16], [0.08, -0.26, 3.92]]}, {"site": "P2", "mean": 3.9, "tensor": [[3.79, 0.35, 0.29], [-0.18, 4.23, -0.52], [-0.15, 0.17, 3.67]]}, {"site": "O1", "mean": -1.64, "tensor": [[-1.8, -0.34, 0.21], [-0.49, -1.72, 0.04], [0.33, 0.17, -1.4]]}, {"site": "O2", "mean": -1.69, "tensor": [[-1.56, 0.64, -0.32], [0.39, -2.14, 0.34], [-0.32, 0.45, -1.38]]}, {"site": "O3", "mean": -1.79, "tensor": [[-1.4, 0.07, -0.21], [0.23, -2.67, 0.64], [-0.13, 0.35, -1.31]]}, {"site": "O4", "mean": -1.69, "tensor": [[-1.67, -0.86, -0.14], [-0.85, -2.35, -0.15], [-0.1, -0.22, -1.06]]}, {"site": "O5", "mean": -1.86, "tensor": [[-1.95, 0.49, 1.04], [0.49, -1.33, -0.61], [0.94, -0.56, -2.29]]}, {"site": "O6", "mean": -1.66, "tensor": [[-1.65, 0.06, -0.5], [0.2, -1.16, 0.08], [-0.47, -0.11, -2.17]]}, {"site": "O7", "mean": -1.7, "tensor": [[-1.86, 0.2, -0.53], [0.1, -1.19, -0.01], [-0.67, 0.04, -2.06]]}], "infrared_active_frequencies_cm-1": [93, 146, 159, 179, 214, 225, 243, 270, 301, 311, 349, 352, 385, 396, 425, 445, 489, 529, 543, 552, 578, 602, 731, 938, 1029, 1047, 1066, 1113, 1144, 1190], "permittivity_that_each_adds": [0.83, 0.08, 0.05, 0.03, 0.14, 0.45, 0.45, 0.06, 0.24, 0.22, 0.29, 0.06, 0.09, 0.09, 0.04, 0.16, 0.01, 0.15, 0.02, 0.29, 0.02, 0.04, 0.03, 0.16, 0.1, 0.15, 0.07, 0.01, 0.18, 0.03], "other_optical_frequencies_cm-1": [93, 110, 123, 145, 176, 185, 196, 216, 247, 262, 270, 290, 328, 343, 363, 382, 404, 416, 455, 500, 526, 562, 574, 583, 620, 734, 941, 1023, 1050, 1068, 1124, 1148, 1183], "highest_polar_longitudinal_frequency_cm-1": 1266}, "ground_state": {"method": "r²SCAN", "program": "dft", "energy_above_hull_meV_per_atom": 0, "magnetic_order": "antiferromagnetic"}, "notes_on_the_results": {"notes": ["Of the 4.52 that the ions add to the mean permittivity, 0.83 comes from the vibration at 93 cm⁻¹ (kinetic energy 58% Cu and 32% O), 0.45 from that at 225 cm⁻¹ (59% O and 35% Mg) and 0.45 from that at 243 cm⁻¹ (49% O and 43% Mg). The polar vibrations' mean frequency, weighted by what each adds and taken over inverse squares, is 182 cm⁻¹.", "The lowest optical vibration's kinetic energy is 58% Cu and 32% O, and the highest one's 60% O and 39% P.", "The structure's symmetry forbids piezoelectricity.", "For comparison, the crystal was relaxed again and calculated wholly in PBEsol, with a U of 7 eV on Cu. Its volume there is 0.5% larger. Its gap on the k-mesh is then 1.96 eV. That gives a mean electronic permittivity of 3.34 and a static one of 8.38, with the lowest vibration at 84 cm⁻¹. That relaxation, and any run in PBEsol with phonons or Berry phases, count in this record's times, but not in its values.", "The remaining notes are on the crystal's structure and ground state.", "Learned potentials relaxed some other structures of this formula and put them higher, and DFT didn't calculate them, so one may still be lower.", "Without a U, the gap in r²SCAN of a compound with moments on an open d shell can be several times too narrow."]}, "run_times": {"this_property": ["r²SCAN finite-difference Γ-point phonons with their ground state (44 atoms, 40 k-points, spin-polarised): 24 min on 16 vCPUs (AMD EPYC).", "r²SCAN single point with Berry-phase polarisation, 67 runs (44 atoms, 60 k-points, spin-polarised): 48 s to 3.4 min each on 16 vCPUs, summing to 1.7 h.", "HSE06 single point (44 atoms, 12 k-points, spin-polarised): 2.4 min on 16 vCPUs (Intel Xeon).", "HSE06 DFPT permittivity and Born charges with their ground state (44 atoms, 12 k-points, further k-points of its own for the field's response, spin-polarised): 13 min on 32 vCPUs (Intel Xeon).", "PBEsol+U single point, 3 runs (44 atoms, spin-polarised): from 12 s (24 k-points) to 34 s (96 k-points) on 16 vCPUs (AMD EPYC), summing to 61 s.", "PBEsol+U search for the lowest filling of the orbitals (44 atoms, 8 k-points, spin-polarised, light settings): 66 s on 4 vCPUs (AMD EPYC).", "PBEsol+U relaxation (44 atoms, 24 k-points, spin-polarised, 8 steps): 35 s on 16 vCPUs (AMD EPYC).", "PBEsol+U single point with band energies, 3 runs (44 atoms, 96 k-points, spin-polarised): from 36 s (bands at 15 k-points) to 70 s (bands at 91 k-points) on 16 vCPUs (AMD EPYC), summing to 2.7 min.", "PBEsol+U DFPT Γ-point phonons, permittivity and Born charges with their ground state (44 atoms, 40 k-points, further k-points of its own for the field's response, spin-polarised): 13 min on 16 vCPUs (Intel Xeon).", "Together these used 46 vCPU-hours."]}}